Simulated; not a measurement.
{"formula": "NbVMo2", "space_group": "P4/mmm", "property": "relaxed structure and formation energy", "method": {"name": "r²SCAN", "program": "dft", "known_error": "On alloys and other crystals with few anions or none in our tests, it missed measured formation enthalpies by 0.05 eV per atom and volumes by 1.5% on average. Its competing phases and elements may have used any of our builds. Put on one zero, their energies agreed within 0.13 meV per atom in nine of ten, but about one magnetic run in fifty ended in another state."}, "notes": ["A learned potential took the relaxation's first steps, and DFT finished it. No distortion of lower symmetry was looked for, except any that an order of spins or orbitals brings, so the crystal may be unstable against one.", "The hull is built from a list of measured and predicted phases of these elements, in the same method. Most of those were relaxed by a learned potential and then loosely by DFT, which in a few left the potential's cell as it was.", "In our tests the cohesive energies of 22 transition metals missed by 0.4 eV per atom on average, and a compound carries its elements' errors in proportion.", "The states at the Fermi level are averaged over about 0.1 eV.", "The formation energy is relative to bcc Nb, bcc V and bcc Mo."], "structure": {"cell": {"a": 3.143, "c": 6.276}, "sites": [["Nb", "1a", 0, 0, 0], ["V", "1b", 0, 0, 0.5], ["Mo", "2h", 0.5, 0.5, 0.2598]], "relaxed_in": "r²SCAN", "before_relaxation": {"source": "a calculated one from the Alexandria database", "space_group": "P4/mmm", "cell": {"a": 3.159, "c": 6.311}, "sites": [["Nb", "1a", 0, 0, 0], ["V", "1b", 0, 0, 0.5], ["Mo", "2h", 0.5, 0.5, 0.2603]]}}, "values": {"formation_energy_eV_per_atom": -0.098, "energy_above_hull_meV_per_atom": 32, "cohesive_energy_eV_per_atom": 5.69, "band_gap_eV": 0.0, "states_at_fermi_level_per_eV_per_atom": 0.6, "unenhanced_sommerfeld_coefficient_mJ_per_K2_per_mol_of_atoms": 1.41, "density_g_per_cm3": 8.99, "volume_Å3_per_atom": 15.5, "magnetic_order": "none", "dimensions_of_bonding": 3, "is_polar": false, "nearest_neighbours_Å": {"V–Mo": 2.69, "Nb–Mo": 2.76}, "neighbours": {"Nb": "8 Mo at 2.76 Å, 2 V at 3.14 Å and 4 Nb at 3.14 Å", "V": "8 Mo at 2.69 Å, 2 Nb at 3.14 Å and 4 V at 3.14 Å", "Mo": "4 V at 2.69 Å, 4 Nb at 2.76 Å and 6 Mo (1 at 3.02, 4 at 3.14 and 1 at 3.26 Å)"}, "lowest_mixture_of_other_formulas": [{"formula": "NbMo", "space_group": "Pm-3m", "share_of_atoms": 0.5, "formation_energy_eV_per_atom": -0.13, "structure_is_from": "OQMD"}, {"formula": "VMo", "space_group": "Pm-3m", "share_of_atoms": 0.5, "formation_energy_eV_per_atom": -0.13, "structure_is_from": "OQMD"}], "energy_above_that_mixture_meV_per_atom": 32}, "notes_on_the_results": {"notes": ["Another structure of this formula, one from Alexandria in space group Pmma, lies 5 meV per atom below the crystal, which counts as a tie, and has nearly the same volume.", "No lower state came from starting with parallel or opposed spins."]}, "run_times": {"relaxation_and_ground_state": ["The learned potential PET-OMat, first guess at the structure, which DFT may not use (4 atoms): 10 s on 4 vCPUs (AMD EPYC).", "r²SCAN single point, 9 runs: from 4 s (4 atoms, 512 k-points, light settings) to 17 s (8 atoms, 256 k-points, spin-polarised, light settings) on 4 vCPUs (AMD EPYC), summing to 91 s.", "r²SCAN relaxation (4 atoms, 576 k-points, 6 steps): 10 s on 4 vCPUs (AMD EPYC).", "r²SCAN relaxation (4 atoms, 3,388 k-points, 5 steps): 10 s on 16 vCPUs (AMD EPYC).", "r²SCAN single point with band energies (4 atoms, 810 k-points, bands at 306 k-points): 11 s on 4 vCPUs (AMD EPYC).", "Together these used 11 vCPU-minutes."]}}